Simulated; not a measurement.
{"formula": "CoInF5", "space_group": "C2/c", "property": "lattice thermal conductivity", "of": {"temperature_K": 300}, "method": {"name": "the phonons' Boltzmann equation with three-phonon, four-phonon and isotope scattering but none by spins, and wave-like tunnelling between branches, on forces from r²SCAN+U", "program": "The DFT code, phono3py 4.13 and FourPhonon 1.3, with our own scripts for the force constants", "known_error": "In our tests near 300 K, some in PBEsol, crystals that were too anharmonic for this method or had imaginary modes came out at 0.3 to 4 times the measured value."}, "notes": ["The crystal is taken as perfectly ordered, and any mixing of its elements on one kind of site, as in a solid solution, would usually lower the conductivity, and greatly if their masses differ widely.", "An element's sites are numbered in the order in which the structure lists them.", "Wavevectors q are in the reciprocal axes of the conventional cell.", "The remaining notes are on the crystal's structure and ground state.", "In our tests on five chlorides and bromides, the gap in r²SCAN with a U was up to 1.5 eV too narrow. We have tested no fluoride, whose gap may be several eV too narrow.", "r²SCAN+U can choose the wrong magnetic order, or give one to a crystal that really has none."], "caution": "Some of these results are doubtful; see the notes after them.", "structure": {"cell": {"a": 8.71, "b": 6.543, "c": 7.299, "beta": 113.6}, "sites": [["Co", "4a", 0, 0, 0], ["In", "4e", 0, 0.4513, 0.25], ["F", "4e", 0, 0.1237, 0.25], ["F", "8f", 0.015, 0.3152, 0.9618], ["F", "8f", 0.2469, 0.0408, 0.6348]], "relaxed_in": "r²SCAN+U (U = 2.3 eV on Co)", "starting_structure": "a calculated one from the Alexandria database"}, "values": {"conductivity_W_per_m_K": null}, "ground_state": {"method": "r²SCAN+U", "program": "dft", "energy_above_hull_meV_per_atom": 32, "magnetic_order": "antiferromagnetic"}, "notes_on_the_results": {"notes": ["The conductivity isn't settled, since at 300 K the calculated widths of its phonons are on average 8.6% of their frequencies, and we trust this perturbation theory only up to 8%. The fitted force constants give no imaginary phonon.", "The solution itself came to 1.97 W/(m K), as a mean over directions. That and the figures below may be far off, and count as no values. In our tests, crystals that were too anharmonic mostly came out at 0.4 to 0.9 times their measured conductivities, but CuI at 4 times. The force constants were fitted to the forces in 50 randomly displaced supercells, with Born charges found by perturbation theory with PBEsol+U, on the crystal as relaxed in that, with a U of 3.32 eV on Co.", "By direction, the solution came to 2.42 W/(m K) along a, 1.68 along b and 1.60 along c, and its principal values are 1.59, 1.68 and 2.64. The lowest lies 4° from c.", "The forces are those of the antiferromagnetic state that was calculated, at 0 K. Its spins or orbitals then have less symmetry than the crystal, so the fit averages the force constants over their domains, and misses the harmonic forces by 0.4%. Heat that the spins carry is left out, and so is their scattering of phonons. That scattering would lower the lattice's part, above all where the spins are disordered. In our test at 300 K, MnF₂, MnO and MnTe, and NiO and Fe₂O₃ with a U, came out at 0.7 to 1.4 times their measured conductivities, but Cr₂O₃ at 3.4 times.", "The heat capacity is 2.61 MJ/(m³ K). In displacements as large as classical thermal motion's, the cubic forces are 20% of the harmonic ones. The strongest bonds set that figure, which says little of a loosely held atom. Over all the modes, most of which carry little heat, the phonons' widths are on average 8.6% of their frequencies. Four-phonon collisions make 26% of the scattering of those that carry the heat.", "Half of the heat is carried by phonons below 60 cm⁻¹, and nine tenths below 244, in a spectrum that reaches 640. Half is carried by free paths of over 3.7 nm, in modes that hold 1.5% of the heat capacity. Half is carried by phonons that are faster than 2.6 km/s, and half by those that live longer than 1.4 ps. These medians follow whichever modes still carry the heat, so more scattering can raise them.", "By frequency, in steps of 50 cm⁻¹ from zero, the shares of the heat are 41, 31, 10, 5, 4, 4 and 1%, with 5% above 350. By branch, counted from the lowest at each wavevector, the first 6 carry 22, 21, 13, 9, 4 and 2%, and the other 36 together 27%.", "These are the 8 modes with the largest shares of the heat on this mesh of 490 wavevectors, each with its number of equivalent wavevectors, its frequency, speed and lifetime, and their joint share: branch 2 at q = (0, 0, 1/7), ×2, 25 cm⁻¹, 6.3 km/s, 9.0 ps, 4.1%; branch 2 at q = (0, 1/7, 1/7), ×4, 29 cm⁻¹, 5.6 km/s, 4.8 ps, 3.1%; branch 4 at q = (0, 1/7, 0), ×2, 43 cm⁻¹, 5.8 km/s, 6.7 ps, 2.8%; branch 1 at q = (0, 1/7, 0), ×2, 15 cm⁻¹, 2.0 km/s, 40 ps, 2.0%; branch 4 at q = (0, 0, 1/7), ×2, 40 cm⁻¹, 5.5 km/s, 5.7 ps, 2.0%; branch 2 at q = (1/5, 1/7, −1/7), ×4, 42 cm⁻¹, 5.6 km/s, 2.6 ps, 1.8%; branch 2 at q = (1/5, 0, −1/7), ×2, 38 cm⁻¹, 4.3 km/s, 6.3 ps, 1.6%; branch 1 at q = (1/5, 0, 0), ×2, 15 cm⁻¹, 1.8 km/s, 38 ps, 1.6%. The modes nearest Γ also stand for the longer waves that the mesh misses, so their shares, and those of the lowest frequencies, depend on the mesh. The four-phonon rates are sampled at random, so the lifetime and share of a mode that is scattered mostly that way can be far off.", "It would be 33% higher without four-phonon scattering, the same with one isotope of each element, and 1% lower by relaxation times, which treat every collision as resisting the flow. Tunnelling between modes gives 34% of it, or 0.66 W/(m K), which is left out of the shares of the heat above. Our own correction for the longest sound waves, which phono3py's mesh samples poorly, gives 8% of the conductivity. In grains of 100 nm, whose walls scatter every phonon, it is 1.82 W/(m K), or 92% as much. That includes 0.66 W/(m K) of tunnelling, which was calculated again with the walls' scattering added to the modes' widths. Of the heat in those grains, tunnelling aside, half is carried below 65 cm⁻¹ and nine tenths below 257, and the lowest three branches carry 53%. With tunnelling, the conductivity within such a grain is 2.25 W/(m K) along a, 1.53 along b and 1.50 along c. Tunnelling isn't calculated again for the mean values without four-phonon scattering and with one isotope of each element, but is held at 0.66 W/(m K).", "By the fitted force constants, the lowest optical mode at Γ is 36 cm⁻¹, with 99% of its kinetic energy on F (58% on F3 and 30% on F2); and the lowest mode of the waves that double the cell, at q = (1/2, 1/2, 0), is 14 cm⁻¹, with 99% of its kinetic energy on F (55% on F3 and 25% on F1). Under 40 cm⁻¹ the fit can be off by tens of cm⁻¹, and can hide a weak instability. A mode can be low because its atoms are heavy, so these shares needn't show which atom is held most loosely.", "At 300 K its phonons are strongly damped. Heat then also shifts their frequencies, which is left out, and can change the value by a third or more.", "In its harmonic spectrum, by frozen waves, a mode at Γ or on the zone's boundary is too soft, beside the calculation's noise, to be sure of its frequency or that it's real."]}, "run_times": {"this_property": ["Drawing of randomly displaced supercells: 3 s on 4 vCPUs (AMD EPYC).", "r²SCAN+U single point, 54 runs (spin-polarised): from 26 s (112 atoms, 2 k-points) to 3.1 min (140 atoms, 2 k-points) on 16 vCPUs (AMD EPYC), summing to 80 min.", "PBEsol+U single point, 3 runs (28 atoms, spin-polarised): from 7 s (24 k-points) to 31 s (120 k-points) on 16 vCPUs (AMD EPYC), summing to 50 s.", "PBEsol+U search for the lowest filling of the orbitals (28 atoms, 8 k-points, spin-polarised, light settings): 4.1 min on 4 vCPUs (AMD EPYC).", "PBEsol+U relaxation (28 atoms, 24 k-points, spin-polarised, 5 steps): 14 s on 16 vCPUs (AMD EPYC).", "PBEsol+U single point with band energies, 2 runs (28 atoms, 120 k-points, spin-polarised): 26 s (bands at 29 k-points) and 52 s (bands at 110 k-points) on 16 vCPUs (AMD EPYC).", "PBEsol+U DFPT permittivity and Born charges with their ground state (28 atoms, 48 k-points, further k-points of its own for the field's response, spin-polarised): 6.5 min on 16 vCPUs (AMD EPYC).", "phono3py and FourPhonon, phonon Boltzmann transport with three-phonon scattering and randomly sampled four-phonon processes, after a fit of force constants to given forces (14 atoms, 490 three-phonon q-points): 5.5 min on 16 vCPUs (AMD EPYC).", "Together these used 26 vCPU-hours."]}}